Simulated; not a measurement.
{"formula": "SrZn2AlGe", "space_group": "I4mm", "property": "optical response and colour of a metal", "method": {"name": "r²SCAN", "program": "dft", "known_error": "In our tests on 21 metals, its reflectance near 633 nm missed the measured one by 4 percentage points in the median, but by 19 to 28 in copper, TiN and AuAl₂, and in an earlier test by 38 in VN."}, "notes": ["The spectrum is that of independent particles, without local fields or spin–orbit coupling. The free electrons' damping isn't calculated, but taken as 0.1 eV. The transitions between bands are smeared by 0.1 eV, and their lifetimes, which would smooth peaks and dips, are left out.", "A reflectance is a flat surface's at normal incidence, and the colour is that of its mirror reflection in daylight. They and ε are means over polarisations. The film is free-standing and has that mean ε, and the sunlight is AM1.5G. The sphere is far smaller than the wavelength, and a value for a range is a mean over photon energy. The dip is the lowest clear local minimum from 390 to 750 nm, and its place is only rough.", "The lowest plasmon is taken as the first energy at which ε₁ rises through zero with an ε₂ under 2, or under 5 if that zero is sharp. The strongest peak of energy loss can lie far higher. Over 8 eV ε₁ often grazes zero, so the plasmon can be many eV wide, and another zero could have counted. Its energy hasn't been tested against measurement."], "structure": {"cell": {"a": 4.318, "c": 10.92}, "sites": [["Sr", "2a", 0, 0, 0], ["Zn", "4b", 0, 0.5, 0.2467], ["Al", "2a", 0, 0, 0.3773], ["Ge", "2a", 0, 0, 0.6109]], "relaxed_in": "r²SCAN", "starting_structure": "a calculated one from the Open Quantum Materials Database"}, "values": {"unscreened_plasma_energy_of_free_electrons_eV": 4.62, "least_unscreened_plasma_energy_over_polarisations_eV": 3.16, "polarisation_of_plasmon_and_onset": "across c", "lowest_plasmon_eV": 12.93, "interband_onset_eV": null, "reflectance_percent": {"450 nm": 52, "550 nm": 52, "633 nm": 47, "650 nm": 48}, "permittivity_at_633_nm": {"ε1": 4.1, "ε2": 19}, "dip_in_reflectance": {"wavelength_nm": 610, "reflectance_percent": 46}, "interband_ε2": {"0.5 eV": 11, "0.75 eV": 29, "1 eV": 15, "1.25 eV": 17, "1.5 eV": 22, "2 eV": 18, "3 eV": 19, "5 eV": 5.2}, "colour_CIELAB": {"L*": 76, "a*": -3, "b*": -2, "C*": 4}, "sunlight_absorbed_by_an_opaque_piece_percent": 45, "daylight_through_a_10_nm_film_percent": 22, "width_of_hyperbolic_range_eV": 0.07, "absorption_of_a_small_sphere_in_water_um2_per_um3": {"400 to 700 nm": 12, "700 to 1350 nm": 6.6}, "mean_interband_ε2_from_800_to_2500_nm": 20}, "ground_state": {"method": "r²SCAN", "program": "dft", "energy_above_hull_meV_per_atom": 39, "magnetic_order": "none"}, "notes_on_the_results": {"notes": ["The free electrons' plasma energy is 4.62 eV (5.2 across c and 3.2 along c). The plasmon is given for light polarised across c, where the crystal conducts best. That polarisation's ε₁ first rises through zero at 1.39 eV, but with an ε₂ of 13 that is too damped to count as a plasmon. The lowest zero that is sharp, or has little loss, is the plasmon at 12.93 eV.", "Up to 8 eV, the mean ε₂ of the transitions between bands has local peaks of 30 at 0.7 eV, 21 at 1.6 eV and 22 at 2.3 eV. For light polarised across c, the ε₂ of the transitions between bands is already over 1 at 0.3 eV, the lowest energy that is looked at, so no onset is given. A clear window, in which it stays under 1 just above the plasmon, is looked for only where the plasmon lies under 5 eV.", "At 633 nm, by axis, ε is 5.1 + 12i across c and 2.2 + 31i along c. Depending on the polarisation, it reflects 41% across c and 59% along c, a contrast of 19 points by the unrounded values.", "Between 0.5 and 5 eV, a small sphere of it in water absorbs with its most prominent peak at 1.95 eV, where its cross-section for each volume is 9.8 μm² per μm³ and ε is 4.9 + 13i for the polarisation that absorbs most. By 5 eV that cross-section has risen further, to 84. The sphere's plasmon needs ε₁ near −3.5 and a small ε₂.", "From 0.91 eV to 0.98 eV the crystal is hyperbolic: ε₁ is negative for one polarisation and positive for another, and in both larger in size than ε₂. The loss matters least at 0.96 eV, where ε is −21 + 20i across c and 22 + 15i along c. Its lower end is set by the negative ε₁, and just beyond it ε is −25 + 25i across c. Its upper end is set by the negative ε₁, and just beyond it ε is −18 + 18i across c."]}, "run_times": {"this_property": ["r²SCAN single point with independent-particle optics (5 atoms, 576 k-points, 61 bands, k·p interpolation between the k-points): 38 s on 4 vCPUs (AMD EPYC)."]}}